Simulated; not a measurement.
{"material": "amorphous Ta₄₀Ba₃₁Ti₁₇Ge₁₂ oxide", "nominal_atomic_percent": {"Ba": 10.73, "Ge": 4.15, "O": 65.4, "Ta": 13.84, "Ti": 5.88}, "how_its_cells_were_made": "The learned potential PET-MAD-S 1.6 cooled 6 melts of about 101 atoms (starting temperature 4200 to 4400 K) at 92 to 97 K/ps, with its pressure corrected to DFT's, to 45% of their starting temperature, and then to 300 K in a few ps. VASP, in r²SCAN+rVV10 without spin, then relaxed each glass's atoms and volume at 0 K. Springs kept the hot anions from pairing. So fast a quench leaves more disorder than a real glass has, and the composition may really crystallise or unmix.", "cell": "Number 5 of 6. One cell's values scatter about the glass's.", "atoms_in_the_cell": {"Ba": 11, "Ge": 5, "O": 68, "Ta": 14, "Ti": 6}, "structure": {"method": "A learned potential's quench, last relaxed in r²SCAN+rVV10 by our DFT code.", "cubic_cell_side_angstrom": 11.603, "positions_angstrom": {"Ba": [[6.2, 3.57, 10.25], [10.6, 6.52, 9.13], [4.73, 2.48, 6.77], [1.89, 3.03, 11.02], [0.86, 11.07, 8.88], [1.07, 7.81, 1.74], [6.85, 6.92, 8.08], [4.96, 3.97, 2.63], [8.3, 10.61, 8.95], [10.69, 0.17, 1.71], [8.06, 6.54, 3.68]], "Ge": [[3.94, 6.02, 10.99], [4.34, 8.57, 1.29], [1.31, 4.77, 3.26], [10.86, 5.1, 0.69], [7.55, 10.7, 3.82]], "O": [[8.97, 8.41, 7.39], [10.66, 9.25, 1.39], [10.88, 6.77, 0.13], [0.34, 6.6, 6.88], [7.5, 3.94, 3.35], [2.39, 3.31, 3.07], [6.97, 1.99, 1.05], [8.02, 0.41, 4.86], [9.67, 10.97, 6.73], [2.75, 5.88, 3.34], [3.92, 10.14, 0.78], [0.07, 6.06, 3.65], [10.14, 2.54, 0.95], [8.46, 7.5, 1.37], [1.84, 2.11, 8.39], [6.14, 9.49, 7.95], [3.29, 0.86, 11.27], [2.23, 8.97, 7.63], [6.94, 5.1, 1.09], [8.45, 3.66, 11.2], [0.03, 1.22, 6.71], [2.82, 5.81, 9.64], [2.92, 6.69, 6.09], [8.59, 5.02, 8.23], [8.75, 0.89, 10.97], [4.99, 4.89, 7.94], [5.32, 6.35, 4.35], [4.72, 11.35, 6.38], [2.36, 2.12, 5.52], [11.13, 4.05, 7.12], [3.67, 0.56, 3.47], [10.17, 7.42, 5.1], [10.45, 9.01, 10.02], [3.76, 10.54, 9.03], [1.46, 10.31, 2.63], [4.35, 7.56, 8.08], [3.79, 8.51, 2.96], [8.22, 7.19, 10.43], [0.36, 0.77, 4.16], [1.64, 8.37, 4.52], [5.96, 8.03, 1.22], [1.22, 10.59, 11.51], [11.45, 1.42, 10.41], [8.34, 10.0, 11.51], [4.05, 4.48, 0.17], [7.96, 11.08, 2.19], [9.33, 4.97, 5.53], [5.07, 1.55, 9.16], [5.83, 10.44, 3.78], [5.9, 2.07, 4.41], [1.6, 1.2, 1.77], [10.5, 10.49, 4.33], [3.35, 7.36, 0.4], [9.28, 2.41, 8.66], [5.6, 6.42, 10.53], [8.14, 9.24, 4.63], [11.02, 4.22, 10.74], [6.13, 11.34, 10.99], [0.07, 9.36, 6.23], [2.29, 10.94, 5.25], [7.39, 3.2, 6.38], [4.2, 8.93, 5.57], [0.65, 4.09, 4.86], [0.84, 4.77, 1.48], [8.88, 1.99, 2.98], [9.54, 2.27, 5.6], [2.41, 4.37, 7.19], [9.59, 4.91, 1.87]], "Ta": [[9.69, 9.12, 5.87], [2.06, 1.52, 3.64], [4.36, 9.37, 7.62], [8.43, 3.3, 1.6], [1.2, 2.87, 6.88], [3.71, 7.17, 4.41], [0.84, 10.18, 4.37], [7.1, 6.77, 0.29], [7.7, 2.39, 4.54], [11.07, 5.6, 5.46], [9.92, 2.43, 10.57], [9.12, 3.61, 7.19], [4.25, 10.74, 4.76], [9.59, 8.62, 0.05]], "Ti": [[10.37, 0.63, 5.57], [2.39, 11.28, 0.9], [7.46, 0.2, 0.51], [3.48, 5.74, 7.85], [4.56, 0.2, 10.14], [1.43, 8.02, 6.4]]}}, "density": {"method": "The volume that VASP's r²SCAN+rVV10 gave after the learned potential's quench.", "known_error": "It was 4% from the measured density (root mean square) in 45 oxide glasses and dense films.", "g_per_cm3": 6.15}, "thermal_conductivity": {"method": "Calculated by the harmonic theory of Allen and Feldman, in r²SCAN+rVV10 without spin, by our plane-wave PAW DFT code. That relaxed the cell's atoms again at its volume, to 0.003 eV/Å, and found its force constants by perturbation theory, at 500 eV and Γ. They were interpolated to 4×4×4 wavevectors, with the long-ranged forces of the Born charges. A mode's diffusivity sums its couplings to the others by the heat flux, and we gave that sum's delta function a Gaussian's standard deviation of 0.96 meV, which is four spacings of the lower half of the modes. The modes have Bose–Einstein statistics, and the structure is frozen at every temperature. Anharmonicity, the long free paths of sound waves, any electrons' heat and a film's interfaces are left out.", "known_error": "It usually reads low, and it failed its check on films. For about 55 bulk oxide glasses at room temperature, it gave a median 0.8 of the measured value, and 0.65 to 1.1 for eight in ten. About a quarter of those were measured as diffusivities, which we multiplied by our own heat capacities. For 19 oxide and nitride films the median was 0.8 too, but that range was 0.5 to 1.6, and it predicted the changes between one laboratory's films no better than assuming none. In–Zn and In–Ga–Zn oxides read 0.45 to 0.75, and no oxide of Hf or Zr could be checked. Other temperatures are nearly unchecked, and the cold values can be much lower still, as Si₃N₄'s was at 100 K.", "at_300_k_w_per_m_k": 0.561, "along_x_y_and_z_at_300_k_w_per_m_k": [0.531, 0.631, 0.522], "by_temperature_w_per_m_k": {"100 K": 0.316, "150 K": 0.41, "200 K": 0.477, "250 K": 0.525, "300 K": 0.561, "400 K": 0.608, "500 K": 0.635, "600 K": 0.651}}, "dielectric_response": {"method": "Perturbation theory in r²SCAN+rVV10 by our DFT code, on a shifted 2×2×2 mesh, with the ions' part from the harmonic modes at Γ. One soft mode can dominate that part in a cell.", "known_error": "These weren't themselves checked against measurements. In 356 oxide cells both constants were a median 2% above those of a method in VASP, whose static constant erred by about 25% against measured oxides. That one was 1.6 to 1.8 times too high for five of nine films with much La or Zr, and only 0.4 to 0.6 of the four highest measured constants, those of Nb₂O₅, SrTa₂O₆, LaLuO₃ and a bismuth borate.", "electronic_dielectric_constant": 3.8, "static_dielectric_constant": 15.7, "mean_born_charges_e": {"Ba": 2.85, "Ge": 3.72, "O": -2.25, "Ta": 5.43, "Ti": 4.52}}, "run_times": ["r²SCAN+rVV10 relaxation, perturbation theory with a field and Allen–Feldman sums in our DFT code (104 atoms): 779 s on 16 vCPUs (AMD EPYC)."]}